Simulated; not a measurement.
{"formula": "Li2(UO2)3(P2O7)2", "space_group": "P-1", "property": "elastic stiffness", "method": {"name": "r²SCAN, from the stresses under strains of about 1% with the atoms relaxed, at 0 K", "program": "dft", "known_error": "In our tests of r²SCAN on semiconductors and insulators without moments, the bulk modulus was typically 6% from the measured one (167 crystals), and the shear modulus 4%, mostly too high (57)."}, "notes": ["The constants are the independent ones, in Voigt's notation, with x along a and y in the plane of a and b.", "The first three moduli are a polycrystal's, as Hill's means of Reuss's and Voigt's bounds, and they give the sound speeds and the Debye temperature. The hydrostatic bulk modulus is a single crystal's, in the limit of zero pressure. The minimum conductivity is Cahill's estimate of what vibrations alone would carry in the same solid fully disordered, at high temperature, and isn't the crystal's.", "An elastically stable crystal can still have unstable vibrations.", "The values leave out spin–orbit coupling.", "The remaining notes are on the crystal's structure and ground state.", "Where empty 5f levels set the gap, that in r²SCAN can be far narrower than a hybrid functional's, and we haven't tested it against measurement.", "With spin–orbit coupling a gap in r²SCAN is usually too narrow, so it needn't be nearer the real one than the gap without."], "caution": "Some of these results are doubtful; see the notes after them.", "structure": {"cell": {"a": 5.339, "b": 6.741, "c": 12.587, "alpha": 95.19, "beta": 99.17, "gamma": 110.84}, "sites": [["Li", "2i", 0.3853, 0.4304, 0.1888], ["U", "1a", 0, 0, 0], ["U", "2i", 0.1165, 0.6549, 0.3689], ["P", "2i", 0.0087, 0.1692, 0.3567], ["P", "2i", 0.4792, 0.0776, 0.8142], ["O", "2i", 0.0145, 0.3112, 0.4598], ["O", "2i", 0.0623, 0.2754, 0.0468], ["O", "2i", 0.1125, 0.992, 0.3726], ["O", "2i", 0.1537, 0.3271, 0.2869], ["O", "2i", 0.2266, 0.4509, 0.7104], ["O", "2i", 0.2831, 0.1201, 0.8795], ["O", "2i", 0.3094, 0.9365, 0.6991], ["O", "2i", 0.3194, 0.7176, 0.2122], ["O", "2i", 0.3769, 0.0586, 0.1324], ["O", "2i", 0.4534, 0.7471, 0.445]], "relaxed_in": "r²SCAN", "starting_structure": "a calculated one from the Materials Project"}, "values": {"bulk_modulus_GPa": 48.2, "shear_modulus_GPa": 27.8, "young_modulus_GPa": 70.0, "poisson_ratio": 0.26, "elastically_stable": true, "elastic_constants_GPa": {"C11": 63.2, "C12": 21.8, "C13": 40.4, "C22": 132, "C23": 23.1, "C33": 80.4, "C44": 25.5, "C55": 46.9, "C66": 24.6, "C14": -1.0, "C15": -0.4, "C16": 5.0, "C24": 3.5, "C25": -3.2, "C26": -11.1, "C34": -3.4, "C35": -12.4, "C36": 9.4, "C45": 10.6, "C46": -6.9, "C56": -6.0}, "density_g_per_cm3": 4.72, "hydrostatic_bulk_modulus_GPa": 46.8, "bulk_modulus_bounds_GPa": [46.8, 49.6], "shear_modulus_bounds_GPa": [23.6, 32.1], "universal_anisotropy_index": 1.9, "bulk_over_shear_modulus": 1.73, "young_moduli_along_x_y_z_GPa": [41.1, 114, 49.4], "linear_compressibilities_along_x_y_z_per_TPa": [10.2, 4.64, 6.49], "longitudinal_sound_speed_km_per_s": 4.25, "transverse_sound_speed_km_per_s": 2.43, "mean_sound_speed_km_per_s": 2.7, "debye_temperature_K": 332, "minimum_lattice_thermal_conductivity_W_per_m_K": 0.86}, "ground_state": {"method": "r²SCAN", "program": "dft", "energy_above_hull_meV_per_atom": 0, "magnetic_order": "none"}, "notes_on_the_results": {"notes": ["The crystal is so anisotropic that its polycrystal's shear modulus, and what follows from that, is only a rough guide."]}, "run_times": {"this_property": ["r²SCAN relaxation in a fixed cell for the elastic constants, 13 runs (29 atoms, 60 k-points): from 26 s (4 steps) to 54 s (8 steps) on 16 vCPUs (AMD EPYC), summing to 10 min."]}}